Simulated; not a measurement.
{"formula": "Hf3SiC2", "space_group": "P6_3/mmc", "property": "electric field gradients and quadrupole couplings", "method": {"name": "r²SCAN", "program": "dft", "known_error": "In our tests on 74 crystals, 83 quadrupole couplings of various elements lay typically 10% from the measured ones, and within 25% four times in five, though small ones can be far off."}, "notes": ["The gradients are for atoms at rest. Vzz is the tensor's principal value of largest size. A coupling is the size of eQVzz/h, for the isotope's tabulated quadrupole moment Q (Stone, IAEA, INDC(NDS)-0833, 2021). A site's number counts its element's sites in the structure's order.", "Spin–orbit coupling is left out, which can move the gradients at and beside Hf. In our tests it moved some heavy elements' by next to nothing, and Bi's in Bi₂Se₃ by over half."], "caution": "Some of these results are doubtful; see the notes after them.", "structure": {"cell": {"a": 3.293, "c": 18.54}, "sites": [["Hf", "2a", 0, 0, 0], ["Hf", "4f", "1/3", "2/3", 0.1387], ["Si", "2b", 0, 0, 0.25], ["C", "4f", "1/3", "2/3", 0.5741]], "relaxed_in": "r²SCAN", "starting_structure": "a calculated one, made by putting other elements into a structure from the Materials Project or the Crystallography Open Database and relaxing it with the learned potential PET-OMat"}, "values": {"sites": {"Hf1": {"Vzz_1e21_V_per_m2": -1.47, "asymmetry": 0.0, "Vzz_axis": "along c", "isotope": "177Hf", "quadrupole_coupling_size_MHz": 120, "highest_NQR_line_MHz": 25.7}, "Hf2": {"Vzz_1e21_V_per_m2": 4.61, "asymmetry": 0.0, "Vzz_axis": "along c", "isotope": "177Hf", "quadrupole_coupling_size_MHz": 376, "highest_NQR_line_MHz": 80.6}, "Si": {"Vzz_1e21_V_per_m2": -7.94, "asymmetry": 0.0}, "C": {"Vzz_1e21_V_per_m2": 0.31, "asymmetry": 0.0}}}, "ground_state": {"method": "r²SCAN", "program": "dft", "energy_above_hull_meV_per_atom": 58, "magnetic_order": "none"}, "notes_on_the_results": {"notes": ["At Si and C, a coarser mesh of k-points may change the gradient by up to a quarter, or by 0.04 × 10²¹ V/m² where it is small."]}, "run_times": {"this_property": ["r²SCAN single point with electric field gradients (12 atoms, 1,444 k-points): 9 s on 16 vCPUs (AMD EPYC).", "r²SCAN single point with electric field gradients (12 atoms, 675 k-points): 20 s on 4 vCPUs (AMD EPYC).", "Together these used 3.7 vCPU-minutes."]}}